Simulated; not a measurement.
{"formula": "HfCoSn", "space_group": "P-62m", "property": "Bader charges", "method": {"name": "r²SCAN, with Bader's analysis of the density", "program": "our DFT code", "known_error": "In our tests on over 100 crystals, our DFT code's and VASP's mean charges of an element differed by 0.01 e in the median, and by about 0.3 e at most, in perchlorates, where our DFT code's match a calculation with all the electrons."}, "notes": ["Sites are numbered by element in the order of the structure's list, and are given only where an element's atoms differ by 0.05 e or more.", "A Bader charge is not an oxidation state: in a salt it's usually smaller, and in an alloy it also counts how the atoms share the space.", "Our own script averages the atoms' charges, and gives any maximum of the density on a bond between two like atoms of a non-metal or metalloid to those atoms.", "Electrons between the atoms, as in an electride, count as an atom's unless the density has a maximum there.", "The values leave out spin–orbit coupling.", "The remaining notes are on the crystal's structure and ground state.", "r²SCAN puts the magnetic metals Cr, Fe and Co too low in energy beside many of their compounds, so one that has been made can seem unstable, most of all where that element is among its competing phases.", "r²SCAN can give a metal moments that are too large, or that the real one lacks, and can choose the wrong order."], "structure": {"cell": {"a": 7.109, "c": 3.543}, "sites": [["Hf", "3f", 0.3942, 0, 0], ["Co", "1a", 0, 0, 0], ["Co", "2d", "1/3", "2/3", 0.5], ["Sn", "3g", 0.7349, 0, 0.5]], "relaxed_in": "r²SCAN", "starting_structure": "a calculated one from the Materials Project"}, "values": {"mean_charges_e": {"Hf": 1.49, "Co": -1.09, "Sn": -0.39}, "charges_of_unlike_sites_e": {"Co1": -0.92, "Co2": -1.18}, "mean_basin_volumes_Å3": {"Hf": 14.6, "Co": 16.5, "Sn": 20.5}}, "ground_state": {"method": "r²SCAN", "program": "our DFT code", "energy_above_hull_meV_per_atom": 13, "magnetic_order": "antiferromagnetic"}, "notes_on_the_results": {"notes": ["The remaining notes are on the crystal's structure and ground state.", "The crystal's relaxation began in space group P-62c with 18 atoms in the primitive cell, and ended within 0.03 Å of the higher symmetry of space group P-62m."]}, "run_times": {"this_property": ["Our DFT code, r²SCAN single point with Bader charges (18 atoms, 7×7×7 k-mesh, spin-polarised): 78 s on 16 vCPUs (AMD EPYC)."]}}